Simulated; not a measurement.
{"formula": "Na2UPuBr8", "space_group": "P2/m", "property": "magnetic ground state among collinear orders", "method": {"name": "r²SCAN+U (U = 1 eV on uranium)", "program": "dft", "known_error": "On oxides and halides of Ce and uranium we have tested it on only two measured magnets, which are too few to give its error."}, "notes": ["The moments are spins alone, and a site's is that within a sphere whose radius is about 0.4 of its atom's shortest bond.", "The values with spin–orbit coupling rest on a further run, with no atom moved and the spins started along c. All the others leave it out. A small change in an actinide's spin doesn't show that the coupling matters little.", "A partly filled 5f shell has several states in r²SCAN, and a calculation can end in one that is up to 0.1 eV per atom above the lowest, with another gap and another ranking of the magnetic orders.", "The moments on uranium and plutonium are the spins alone, without the orbital moment, which opposes the spin and is usually as large or larger. The real moments on uranium and plutonium, and their order, may be quite different, or they may vanish. With five 5f electrons plutonium's real moment is about 1 μB at most, and with six it is zero, so a larger spin here doesn't mean a larger real moment.", "r²SCAN puts the filled 5f levels of plutonium too high and the empty ones too low, so the real gap may be much wider than r²SCAN's, as it was by 1.5 to 2 eV in our tests of three dioxides."], "caution": "Some of these results are doubtful; see the notes after them.", "values": {"magnetic_order": "ferromagnetic", "kind_of_order_is_decided_in_this_method": false, "net_moment_μB_per_formula_unit": 8.0, "magnetisation_T": 0.22, "site_moments_μB": {"U": 2.75, "Pu": 4.82}, "with_spin_orbit": {"sizes_of_spin_moments_μB": {"U": 2.65, "Pu": 4.65}, "net_spin_moment_μB_per_formula_unit": 7.75}, "without_it_on_the_same_k_points": {"sizes_of_spin_moments_μB": {"U": 2.75, "Pu": 4.82}, "net_spin_moment_μB_per_formula_unit": 8.0}, "list_of_orders": [{"order": "spins opposed in none of the Pu–U pairs at 4.44 Å, all of the U–U pairs at 6.69 Å and none at 7.00 Å", "energy_meV_per_magnetic_atom": -0.2}, {"order": "spins opposed in none of the Pu–U pairs at 4.44 Å, none of the U–U pairs at 6.69 Å and all at 7.00 Å", "energy_meV_per_magnetic_atom": -0.1}, {"order": "spins opposed in none of the Pu–U pairs at 4.44 Å, all of the U–U pairs at 6.69 Å and all at 7.00 Å", "energy_meV_per_magnetic_atom": -0.1}, {"order": "parallel spins", "energy_meV_per_magnetic_atom": 0}, {"order": "spins opposed in all of the Pu–U pairs at 4.44 Å, all of the U–U pairs at 6.69 Å and none at 7.00 Å", "energy_meV_per_magnetic_atom": 5.2}, {"order": "Pu opposed to U (spins opposed in all of the Pu–U pairs at 4.44 Å, none of the U–U pairs at 6.69 Å and none at 7.00 Å)", "energy_meV_per_magnetic_atom": 5.6}]}, "structure": {"cell": {"a": 6.694, "b": 8.883, "c": 7.004, "beta": 92.75}, "sites": [["Na", "2i", 0, 0.2513, 0], ["U", "1g", 0.5, 0, 0.5], ["Pu", "1h", 0.5, 0.5, 0.5], ["Br", "2m", 0.2344, 0, 0.1655], ["Br", "2n", 0.2368, 0.5, 0.1712], ["Br", "4o", 0.2706, 0.2519, 0.6571]], "relaxed_in": "r²SCAN+U (U = 1 eV on uranium)", "starting_structure": "a calculated one from the Alexandria database"}, "ground_state": {"method": "r²SCAN+U", "program": "dft", "energy_above_hull_meV_per_atom": 30}, "notes_on_the_results": {"notes": ["By their coarse meshes of k-points, the list's energies can be several meV off.", "The magnetic order is undecided, since the lowest states are too close to rank with confidence. One of them has opposed spins and no net moment, and the values are for another.", "No state is clearly lower than this one, of those found from 12 collinear starts. The list's distances and energies, per U or Pu atom, are from rougher runs with fewer k-points, on the structure relaxed from parallel spins. With the full k-points, and relaxed only where that promised a gain, the best other state lies 0.1 meV per U or Pu atom lower. That is so slight that parallel spins are shown by convention. The list leaves out further states, from +2.5 up.", "The electrons with a U may settle in several states, and this is the lowest that a search found in this cell. A run that starts from free atoms' orbitals, with high parallel spins, ends instead in another insulating state. That lies 7 meV per atom above the lowest state that a search of the orbitals finds, with both on a starting guess that a learned potential had relaxed and DFT hadn't."]}}